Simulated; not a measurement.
{"formula": "MnPd4", "space_group": "I4/m", "property": "surface energy and work function", "of": {"face": "(1 1 0)", "termination": "half a plane of Mn, with Pd at 0.86 Å beneath it as cut"}, "method": {"name": "r²SCAN on a slab", "program": "dft", "known_error": "In our r²SCAN tests on four faces of Fe and Ni, work functions were 0.25 to 1.0 eV too low, and Fe's mean surface energy matched measurement; other magnets' are untested."}, "notes": ["The slab was started in the crystal's magnetic order, and no other was tried at the face.", "The surface stress is rough: in our test on one face of a metal, it went from 0.8 to 1.9 N/m with the mesh and the thickness.", "The moments are sizes, for each element's outermost atoms, however deep those lie. Each is within a sphere whose radius is about 0.4 of its atom's shortest bond, so a change in that bond at the face changes the value by that alone.", "The cut leaves half of one plane on each side, and a face that ends in a whole plane can have very different values.", "The cut breaks 35.1 Mn–Pd (2.75 to 2.76 Å) and 23.4 Pd–Pd (2.75 Å) bonds per nm², for the two new faces together.", "The slab is bare and stoichiometric. A learned potential (PET-OMat) chose its cut and starting positions, from which r²SCAN relaxed it. A reconstruction may have been missed, and no other thickness was tried.", "The remaining notes are on the crystal's structure and ground state.", "A non-collinear magnetic order, of which none was calculated, may be lower.", "r²SCAN can give a metal moments that are too large, or that the real one lacks, and can choose the wrong order."], "values": {"surface_energy_J_per_m2": 1.88, "work_function_eV": 4.26, "tensile_surface_stress_averaged_over_directions_N_per_m": 1.4, "outer_atoms_move_out_from_slab_middle_A": {"Mn": -0.26}, "moment_within_spheres_of_topmost_atoms_μB": {"Mn": 4.26}, "their_moment_within_spheres_in_the_crystal_μB": {"Mn": 4.21}}, "structure": {"cell": {"a": 6.155, "c": 3.932}, "sites": [["Mn", "2a", 0, 0, 0], ["Pd", "8h", 0.2009, 0.3987, 0]], "relaxed_in": "r²SCAN", "starting_structure": "a calculated one, made by putting other elements into a structure from the Materials Project or the Crystallography Open Database and relaxing it with the learned potential PET-OMat", "slab": {"atoms": 30, "thickness_A": 13.1, "surface_cell": {"a": 3.93, "b": 8.71, "gamma": 90.0}}}, "ground_state": {"method": "r²SCAN", "program": "dft", "energy_above_hull_meV_per_atom": 9, "magnetic_order": "antiferromagnetic"}, "notes_on_the_results": {"notes": ["Another cut of this face gives 1.83 J/m², as the mean of its two sides.", "Another cut of this face gives 1.86 J/m², as the mean of its two sides."]}, "run_times": {"this_property": ["The learned potential PET-OMat, first guess at the structure, which DFT may not use (10 atoms): 7 s on 4 vCPUs (Intel Xeon).", "The learned potential PET-OMat, screening and relaxations of candidate slabs, 3 runs (at most 96 atoms): from 42 s (1 face) to 85 s (15 faces) on 16 vCPUs, summing to 2.9 min.", "r²SCAN relaxation in a fixed cell (50 atoms, 20 k-points, spin-polarised, cell with vacuum, 4 steps): 3.5 min on 16 vCPUs (Intel Xeon).", "r²SCAN relaxation in a fixed cell (40 atoms, 30 k-points, spin-polarised, cell with vacuum, 4 steps): 8 s on one H100 GPU.", "r²SCAN single point, 3 runs (spin-polarised): from 35 s (10 atoms, 1,392 k-points) to 5.0 min (40 atoms, 72 k-points, cell with vacuum) on 16 vCPUs, summing to 9.4 min.", "r²SCAN single point (10 atoms, 1,440 k-points, spin-polarised): 5 s on one H100 GPU.", "r²SCAN relaxation in a fixed cell, 4 runs (spin-polarised, cell with vacuum, 4 steps): from 71 s to 2.4 min (both of those: 30 atoms, 50 k-points) on 16 vCPUs (AMD EPYC), summing to 7.2 min.", "r²SCAN single point, 5 runs (spin-polarised): from 30 s (10 atoms, 1,470 k-points) to 3.6 min (40 atoms, 72 k-points, cell with vacuum) on 16 vCPUs (AMD EPYC), summing to 12 min.", "Together these used 9.4 vCPU-hours and 13 s of an H100.", "These runs were for 6 cuts of its faces together."]}}